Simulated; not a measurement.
{"film": "amorphous InGaZnO₄", "defect": "one added H", "method": "Plane-wave PAW DFT in VASP 6.6.1, with the potentials In_d, Ga_d_GW, Zn, O and H, at 450 eV, in a periodic amorphous cell of about 72 metal atoms, made self-consistent at the one k-point (¼, ¼, ¼). Each run begins with a rough one in PBEsol, which in a charged cell gives a BRMIX warning, as it starts from neutral atoms. Every run is a single point at a structure that r²SCAN relaxed in our DFT code, in a cell that a learned potential had quenched. A defect's structure is a minimum from a search about one site. It needn't be the lowest there, nor its charge the stable one. The cell has one defect for about 100 O, and a uniform background cancels any charge. Its O are matched to the perfect film's by the least movement, which also names any vacant site, and a distance from the defect is from the nearest of that site and its H. r²SCAN and LAK are meta-GGAs, and HSE06 is a screened hybrid. A quadrupole coupling, as NMR sees it, is C_Q = eQV_zz/h, where V_zz is the largest principal value in size of the electric field gradient at the nucleus, with the atoms at rest and no spin. η is that tensor's asymmetry, from 0 to 1, and near 1 the sign of C_Q means little. Q is 2.85783 for ²H, −25.58 for ¹⁷O, 772 for ¹¹⁵In, 107 for ⁷¹Ga and 122 for ⁶⁷Zn, in mb (Pyykkö, Mol. Phys. 116, 1328, 2018), the last good to 8%. The cores are frozen, so their polarisation is left out. The atoms described are any H, any hydroxyl's O, the nearest metal to any H on metal and, where electrons are trapped, the nearby metal or pair of metals whose spheres gain most s electrons in r²SCAN. Beside an H, those must also match the metals that hold the electrons in our DFT code. If that leaves no O or no metal, the most changed one is added, which is that within 4 Å whose 1s level the defect moves most, up or down. In, Ga and Zn count as bonded to O within 2.65, 2.35 and 2.5 Å, and to H within 2.45, 2.2 and 2.25, and H to O within 1.3.", "film's_making": "The film is modelled by 8 cubic, periodic and stoichiometric cells of 168 atoms, with no surface and no hydrogen of their own. A learned potential cooled each from a melt, at 10 K/ps from 1,900 to 700 K, at no pressure. r²SCAN relaxed the cells to zero pressure, though a cube keeps a shear stress of about 1 GPa, and aged them: it put a vacancy (neutral, and +2) or a proton at each O, or a hydride beside each metal atom, relaxed, undid that and relaxed again, and kept any form that was over 0.04 eV lower with no O–O or metal–metal bond. A wider search can still find lower ones. A sputtered or ALD film isn't made so, and its structure may differ.", "known_errors": "Against PySCF's r²SCAN with all electrons in 11 small molecules, the gradients at In, Ga and Zn were on average 10 to 12% too small with the usual potentials, and 2 to 4% with semicore ones, which free the next s and p shells. With either they were about 4% too small at O, and 3% too large at H. In four cells of amorphous InGaZnO₄, semicore potentials raised In's by 10%, Ga's by 9% and Zn's by 4%. No value here is corrected for that. In five defects' cells with the usual potentials, a cutoff of 600 eV or four k-points moved an element's in r²SCAN by under 1% on average. No larger cell was tried, and no second code has repeated a film.", "lab_check": "Against seven measured couplings of Zn, Ga and O in crystalline oxides and hydroxides, r²SCAN's median miss was 20%, which misses our bar of 15%, LAK's 20% and HSE06's 18%. r²SCAN's were 20 to 26% too small at three Ga, 43% at the one Zn, and up to 17% too large at three O. With semicore potentials, which we tried afterwards, its median miss was 18%. We found none at In or H, or in a film.", "series": "Quadrupole couplings: added H atoms in amorphous InGaZnO₄", "cell": {"name": "cell 8, site 160, from a later search", "atoms_with_no_defect": "In24 Ga24 Zn24 O96", "side_Å": 12.92, "film's_density_g/cm³": 5.84}, "charge": "+1", "hydrogen_is": "a hydroxyl", "atoms_within_4_Å_of_the_defect_or_described_below,_by_their_numbers_in_this_cell,_xyz_in_Å": "H 168: 0.00 0.00 0.00; O 82: -0.11 -0.20 0.97; O 165: 0.44 0.29 -1.56; Zn 62: 2.34 -0.23 -1.01; In 9: -2.02 -1.16 1.08; O 141: -1.43 -1.96 -0.87; Ga 42: -0.04 -1.38 -2.20; In 19: 1.67 -0.08 2.07; Zn 57: 0.50 2.18 -1.72; O 133: 1.51 -2.07 -1.32; O 160: -2.93 0.60 0.37; O 111: 3.36 0.37 0.60; In 17: 0.57 3.22 1.05; O 110: 2.06 2.76 -0.51; O 149: -0.71 3.33 -0.73; O 105: -1.23 2.55 2.08; O 79: 1.74 2.03 2.30; Zn 53: -2.34 2.77 0.37; O 158: 2.47 -2.04 1.85; O 164: 0.27 -0.31 3.71; Zn 64: 2.20 -3.07 0.27; Zn 54: -0.69 1.37 3.59; Zn 58: -3.58 0.97 -1.33", "about_this_form": ["The film doesn't go back once this defect is undone, so its changes include a lasting rearrangement."], "nuclei": [{"nucleus": "²H of atom 168", "is": "a hydroxyl's H", "neighbours_(and_how_many_O_each_metal_has)": "nearest O at 0.995 and 1.65 Å; its O has In at 2.10 Å (6 O), In at 2.14 Å (5 O)", "C_Q_MHz": {"r²SCAN": 0.2, "LAK": 0.198, "HSE06": 0.2}, "η": {"r²SCAN": 0.11, "LAK": 0.11, "HSE06": 0.11}}, {"nucleus": "¹⁷O of atom 82", "is": "a hydroxyl's O", "neighbours_(and_how_many_O_each_metal_has)": "In at 2.10 Å (6 O), In at 2.14 Å (5 O); H at 0.995 Å", "from_the_defect_Å": 1.0, "in_the_perfect_film": "Ga at 1.87 Å (4 O), In at 2.09 Å (6 O), In at 2.22 Å (6 O)", "moved_from_there_Å": 0.31, "in_the_perfect_film_in_r²SCAN": {"C_Q_MHz": 4.82, "η": 0.5}, "C_Q_MHz": {"r²SCAN": 6.19, "LAK": 5.93, "HSE06": 6.45}, "η": {"r²SCAN": 0.43, "LAK": 0.57, "HSE06": 0.38}}, {"nucleus": "⁶⁷Zn of atom 58", "is": "the most changed metal within 4 Å", "neighbours": "O at 1.83, 1.86 and 1.97 Å; nearest metal Zn at 2.76 Å", "from_the_defect_Å": 3.94, "in_the_perfect_film": "O at 1.92, 1.95, 2.02 and 2.13 Å; nearest metal Zn at 2.66 Å", "moved_from_there_Å": 0.82, "in_the_perfect_film_in_r²SCAN": {"C_Q_MHz": 30.4, "η": 0.54}, "C_Q_MHz": {"r²SCAN": 51.7, "LAK": 52.3, "HSE06": 52.6}, "η": {"r²SCAN": 0.66, "LAK": 0.63, "HSE06": 0.71}}], "other_atoms_within_4_Å": {"columns": "the atom (and its neighbours), its distance from the defect in Å, C_Q in MHz in the perfect film in r²SCAN, the same here in r²SCAN, LAK and HSE06, and η here in r²SCAN", "rows": ["O 165 (GaZn2) 1.65 5.23 -3.34 -3.12 -3.52 0.86", "Zn 62 (4 O, was 3 O) 2.56 54.5 18.8 19.3 19.1 0.58", "In 9 (5 O, was 6 O) 2.57 -269 -229 -229 -243 0.61", "O 141 (InGa2) 2.58 4.66 5.20 4.81 5.42 0.26", "Ga 42 (5 O, was 4 O) 2.59 11.9 -15.3 -15.4 -15.9 0.23", "In 19 (6 O) 2.66 139 -120 -119 -128 0.97", "Zn 57 (4 O) 2.82 32.9 23.9 24.4 24.4 0.47", "O 133 (GaZn3) 2.88 3.43 -2.51 -2.45 -2.58 0.39", "O 160 (InZn3) 3.02 -2.50 -2.46 -2.27 -2.62 0.21", "O 111 (In2Zn2) 3.44 3.02 -3.34 -3.23 -3.37 0.91", "In 17 (5 O) 3.44 -215 -174 -171 -182 0.73", "O 110 (In3Zn) 3.48 4.19 4.64 4.23 4.94 0.81", "O 149 (InZn3) 3.48 -2.48 -2.23 -2.14 -2.30 0.65", "O 105 (InGaZn2) 3.51 3.22 3.18 3.01 3.29 0.30", "O 79 (In3) 3.53 3.07 2.81 2.54 2.99 0.68", "Zn 53 (5 O) 3.64 -24.5 -23.2 -23.6 -24.1 0.47", "O 158 (InGaZn) 3.70 4.71 4.69 4.38 4.89 0.41", "O 164 (In3Zn) 3.73 1.49 1.51 1.38 1.63 0.36", "Zn 64 (4 O) 3.78 21.3 -17.4 -17.6 -18.2 0.74", "Zn 54 (4 O) 3.90 25.9 25.0 25.6 25.5 0.95"]}, "run_times": ["r²SCAN ground state, with core levels and field gradients, in VASP, 2 runs (168 to 169 atoms): 492 to 774 s each on 16 vCPUs (AMD EPYC, Intel Xeon).", "LAK ground state, with core levels and field gradients, in VASP (169 atoms): 932 s on 16 vCPUs (AMD EPYC).", "HSE06 ground state, with core levels and field gradients, in VASP (169 atoms): 2,806 s on 16 vCPUs (AMD EPYC)."]}